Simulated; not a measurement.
{"formula": "Cu3TaTeSe2S", "space_group": "Cm", "property": "Raman spectrum", "method": {"name": "harmonic modes at Γ, from force constants, Born charges and Raman tensors by perturbation theory in r²SCAN, with Placzek's formula for a powder's areas at 532 nm and 300 K, off resonance", "program": "The DFT code, with our own scripts for the modes, their symmetries and their areas", "known_error": "In our tests on 40 insulators, half of 110 measured Raman lines were met within 1.4%, and nine in ten within 7%; the line of largest area was the one that is measured strongest in 8 of 10 crystals (whose spectra we took from memory), and no efficiency was set against a measured one."}, "notes": ["Strongest means of largest area. Widths aren't calculated, and a narrow line may stand taller.", "Only a few kinds of bond are examined in naming a mode's motion, so it may also stretch others.", "Copper's filled 3d levels lie too high in r²SCAN, which often makes the gap far too narrow, so the electrons' response may be several times too large.", "Stability away from Γ wasn't calculated.", "The values leave out spin–orbit coupling.", "The remaining notes are on the crystal's structure and ground state.", "r²SCAN puts Cu's and Ag's filled d levels too high, so such a compound's gap is typically 0.6 to 1.1 eV too narrow, and can close."], "caution": "Some of these results are doubtful; see the notes after them.", "values": {"lines_allowed_by_symmetry": 21, "strongest_line_cm-1": 222, "strongest_line_percent_of_area": 27, "strongest_line_efficiency_1e-9_per_cm_per_sr": 1600, "total_efficiency_1e-9_per_cm_per_sr": 5900, "lines": [{"frequency_cm-1": 72, "symmetry": "A″", "area_percent_of_strongest": 3, "kinetic_energy_and_motion": "Cu 49%, Te 26%, Se 24%"}, {"frequency_cm-1": 75, "symmetry": "A′", "area_percent_of_strongest": 6, "kinetic_energy_and_motion": "Cu 55%, Te 30%"}, {"frequency_cm-1": 78, "symmetry": "A″", "area_percent_of_strongest": "<1", "kinetic_energy_and_motion": "Cu 72%, Se 23%"}, {"frequency_cm-1": 115, "symmetry": "A′", "area_percent_of_strongest": 25, "kinetic_energy_and_motion": "Ta 45%, Cu 32%"}, {"frequency_cm-1": 115, "symmetry": "A″", "area_percent_of_strongest": 29, "kinetic_energy_and_motion": "Ta 36%, Cu 36%, Se 15%"}, {"frequency_cm-1": 123, "symmetry": "A′", "area_percent_of_strongest": 28, "kinetic_energy_and_motion": "Cu 29%, Ta 29%, Te 20%"}, {"frequency_cm-1": 133, "symmetry": "A′", "area_percent_of_strongest": 3, "kinetic_energy_and_motion": "Cu 80%"}, {"frequency_cm-1": 137, "symmetry": "A″", "area_percent_of_strongest": 15, "kinetic_energy_and_motion": "Cu 67%, Se 22%"}, {"frequency_cm-1": 143, "symmetry": "A′", "area_percent_of_strongest": 7, "kinetic_energy_and_motion": "Cu 72%"}, {"frequency_cm-1": 151, "symmetry": "A′", "area_percent_of_strongest": 13, "kinetic_energy_and_motion": "Cu 45%, Te 30%, Se 23%"}, {"frequency_cm-1": 156, "symmetry": "A″", "area_percent_of_strongest": 11, "kinetic_energy_and_motion": "Cu 40%, Se 38%, Te 22%"}, {"frequency_cm-1": 163, "symmetry": "A″", "area_percent_of_strongest": 1, "kinetic_energy_and_motion": "Cu 51%, Se 36%"}, {"frequency_cm-1": 171, "symmetry": "A″", "area_percent_of_strongest": 9, "kinetic_energy_and_motion": "Se 60%, Cu 39%"}, {"frequency_cm-1": 171, "symmetry": "A′", "area_percent_of_strongest": 6, "kinetic_energy_and_motion": "Cu 57%, Se 42%"}, {"frequency_cm-1": 179, "symmetry": "A′", "area_percent_of_strongest": 10, "kinetic_energy_and_motion": "Se 52%, Cu 45%"}, {"frequency_cm-1": 222, "symmetry": "A′", "area_percent_of_strongest": 100, "kinetic_energy_and_motion": "Te 49%, Ta 26%"}, {"frequency_cm-1": 255, "symmetry": "A″", "area_percent_of_strongest": 8, "kinetic_energy_and_motion": "S 84%; stretches Cu–S"}, {"frequency_cm-1": 256, "symmetry": "A′", "area_percent_of_strongest": 18, "kinetic_energy_and_motion": "S 77%; stretches Cu–S"}, {"frequency_cm-1": 271, "symmetry": "A′", "area_percent_of_strongest": 42, "kinetic_energy_and_motion": "Se 59%, Ta 26%"}, {"frequency_cm-1": 282, "symmetry": "A″", "area_percent_of_strongest": 2, "kinetic_energy_and_motion": "Se 57%, Ta 34%"}, {"frequency_cm-1": 403, "symmetry": "A′", "area_percent_of_strongest": 29, "kinetic_energy_and_motion": "S 86%; stretches Ta–S"}], "optical_modes_by_where_symmetry_allows_them": {"Raman and infrared": "12A′ + 9A″"}, "mean_electronic_permittivity": 6.88}, "structure": {"cell": {"a": 8.033, "b": 8.074, "c": 5.712, "beta": 92.48}, "sites": [["Cu", "2a", 0, 0, 0], ["Cu", "4b", 0.2443, 0.2432, 0.4933], ["Ta", "2a", 0.992, 0, 0.4983], ["Te", "2a", 0.7204, 0, 0.2189], ["Se", "4b", 0.4995, 0.2533, 0.7441], ["S", "2a", 0.2235, 0, 0.2729]], "relaxed_in": "r²SCAN", "starting_structure": "a calculated one from the Materials Project"}, "ground_state": {"method": "r²SCAN", "program": "dft", "energy_above_hull_meV_per_atom": 0, "magnetic_order": "none"}, "notes_on_the_results": {"notes": ["In the vibration at 222 cm⁻¹, with the largest move of an atom taken as 0.1 Å, the first-order changes of length include −0.04 to +0.04 Å for Cu–S (2.33 Å long), +0.03 Å for Ta–Se (2.44 Å long), +0.07 to +0.08 Å for Cu–Te (2.60 to 2.62 Å long) and +0.16 Å for Ta–Te (2.65 Å long).", "With a least direct gap of only 2.10 eV in r²SCAN, the Raman strengths are rough, and in our test a gap of 1.2 eV gave ZnO the wrong strongest line. They grow fast as a gap narrows, so any error in the gap shows in them, and a laser of 2.33 eV that is near the real gap, or above it, gives other strengths, by resonance.", "Polar modes are given at their transverse frequencies, with only the Raman area that is scattered within about 15 cm⁻¹ of those. Their longitudinal and oblique waves scatter at other frequencies, up to 410 cm⁻¹, and are left out of the lines, the total and the shares."]}, "run_times": {"this_property": ["r²SCAN DFPT Γ-point phonons, permittivity and Born charges with their ground state (8 atoms, 96 k-points, further k-points of its own for the field's response): 45 s on 16 vCPUs (AMD EPYC).", "r²SCAN DFPT Raman tensors and χ⁽²⁾ with their ground state (8 atoms, 4×4×4 k-mesh, 6×6×6 k-mesh for the density and further k-points of its own for the field's response): 3.1 min on 16 vCPUs (AMD EPYC).", "Together these used 61 vCPU-minutes."]}}